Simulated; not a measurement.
{"formula": "BaTiS3", "space_group": "Cmc2_1", "property": "spin–orbit splittings at the band edges", "method": {"name": "r²SCAN with spin–orbit coupling", "program": "dft", "known_error": "In our tests on 11 semiconductors with no atom heavier than tellurium, r²SCAN's split-off energies were typically 5% under the measured ones (in Carrier and Wei, arXiv:cond-mat/0403409), while its gaps are usually too narrow, and its spin splittings have had only one test against measurement (Sakano et al., arXiv:1205.3005)."}, "notes": ["The bands, and so the gap, were made self-consistent with spin–orbit coupling, with no atom moved."], "caution": "Some of these results are doubtful; see the notes after them.", "structure": {"cell": {"a": 6.798, "b": 11.794, "c": 5.836}, "sites": [["Ba", "4a", 0, 0.1655, 0], ["Ti", "4a", 0, 0.4772, 0.2654], ["S", "4a", 0, 0.328, 0.5052], ["S", "8b", 0.2444, 0.4211, 0.9911]], "relaxed_in": "r²SCAN", "starting_structure": "a calculated one from the Open Quantum Materials Database"}, "values": {"r²SCAN_gap_without_the_coupling_eV": 0.23, "r²SCAN_gap_with_the_coupling_eV": 0.23, "valence_top_at": "Γ", "conduction_bottom_at": "Γ", "valence_spin_splitting_meV": 0, "valence_spin_splitting_coefficient_α_eV_Å": "under 0.05", "conduction_spin_splitting_meV": 0, "conduction_spin_splitting_coefficient_α_eV_Å": 0.07}, "measured": ["Measured on BaTiS3 (quasi-1D hexagonal, P63cm): band gap 0.35 eV (polarised infrared transmission).", "Measured on BaTiS3 (hexagonal room-temperature phase, P63cm): band gap 0.3 eV (300 K, scanning tunnelling spectroscopy)."], "ground_state": {"method": "r²SCAN", "program": "dft", "energy_above_hull_meV_per_atom": 0, "magnetic_order": "none"}, "notes_on_the_results": {"notes": ["r²SCAN's gap with the coupling, 0.23 eV, is well under HSE06's with spin–orbit coupling, 0.73, which can make the spin splittings many times too large.", "Without the coupling, neither edge is a threefold level that lies clear of the other bands, so no split-off energy is given.", "Spins at the valence edge: the band's two branches lie within 1 meV of each other. Near Γ they have no splitting that is linear in k, or one with a coefficient under 0.05 eV Å. The fit gives about 0.007, which is too small to be resolved here.", "Spins at the conduction edge: the band's two branches lie within 1 meV of each other. Near Γ they part by 2αk, with a linear coefficient α of 0.07 eV Å along [0 1 0], under 0.05 along [1 0 0], and next to nothing at right angles to both. The spins circle round the point at right angles to k, in Rashba's pattern. Their component along any one axis makes up at most 67% of their squared length, with each direction of k weighted by its splitting squared. Rashba's pattern makes up 97% of the spins' squared length, with the same weights.", "The remaining notes are on the crystal's structure and ground state.", "In r²SCAN, a gap as narrow as this crystal's is often half the real one, or less."]}, "run_times": {"this_property": ["r²SCAN+SOC single point with band energies (10 atoms, 72 k-points, with a search for the band edges over many further k-points): 28 s on 16 vCPUs (AMD EPYC)."]}}